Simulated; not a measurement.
{"formula": "CdIn4P4Se", "space_group": "R3m", "property": "point defect", "of": {"defect": "Cd vacancy"}, "method": {"name": "DD-RSH-CAM supercell at one k-point, with the atoms held where r²SCAN+rVV10 left them after a search in PBEsol, and corrected for its size", "program": "VASP 6.6.1, with our DFT code for the band gap and the permittivities, and pydefect 0.10.1 for the correction"}, "notes": ["Charges from +2 to −2 were calculated, in a supercell of 70 atoms whose images lie 11.1 Å apart. There, at one mean-value k-point, away from Γ, VASP relaxed 22 defect structures with PBEsol, and then, with r²SCAN+rVV10, the best at each charge that the defect held. A relaxation stops, often at its first step in the second functional, once it is predicted to gain under 4 meV more in the first or 8 meV in the second, and that gain is counted. One that runs out of steps may have up to 50 meV left. The size correction (after Kumagai and Oba) uses a static permittivity of 12.1 to 12.2 by axis.", "VASP then ran DD-RSH-CAM on four of the defect's structures and on the perfect cell, with the atoms held. Those are the states that were stable in r²SCAN or might become so, and the hybrid hasn't tested any other charge. The valence-band top is the perfect cell's highest level, moved by r²SCAN's step from its k-point to the true top, and the gap of 1.3 eV is DD-RSH-CAM's by our DFT code. DD-RSH-CAM's share of exact exchange falls from 100% at short range to 11% at long range, which is the inverse of the crystal's electronic permittivity, and is half way between at 0.4 Å.", "At a charge of 0 or above, the vacancy's holes can bond the anions around it in many ways. So further starting structures brought those anions together, or moved one towards the empty site. The most promising new structures, if any, were also relaxed in r²SCAN+rVV10, and count where it finds them clearly lower. A still lower one isn't ruled out."], "caution": "Some of these results are doubtful; see the notes after them.", "structure": {"cell": {"a": 4.178, "c": 51.618}, "sites": [["Cd", "3a", 0, 0, 0], ["In", "3a", 0, 0, 0.1957], ["In", "3a", 0, 0, 0.3977], ["In", "3a", 0, 0, 0.5945], ["In", "3a", 0, 0, 0.7967], ["P", "3a", 0, 0, 0.0484], ["P", "3a", 0, 0, 0.2455], ["P", "3a", 0, 0, 0.4475], ["P", "3a", 0, 0, 0.8464], ["Se", "3a", 0, 0, 0.645]], "relaxed_in": "r²SCAN+rVV10", "starting_structure": "a calculated one, made by putting other elements into a structure from the Materials Project or the Crystallography Open Database and relaxing it with the learned potential PET-OMat"}, "values": {"host_band_gap_eV": 1.34, "stable_charges": null, "transition_levels": [{"charges": "+2/-1", "above_valence_band_eV": null, "below_conduction_band_eV": null}, {"charges": "-1/-2", "above_valence_band_eV": 0.88, "below_conduction_band_eV": 0.46}]}, "ground_state": {"method": "r²SCAN+rVV10", "program": "our DFT code", "energy_above_hull_meV_per_atom": 11, "magnetic_order": "none"}, "notes_on_the_results": {"notes": ["As the Fermi level rises through the gap, the defect's charge seems to go from +2 to −1, then −2. (+2/−1) isn't settled: at a charge of 0, a further hole may well be held like the one before it, but this method can't show by how much. The charge of +2 may not be stable at all, since the state at a charge of 0 may lie lower. (−1/−2) lies 0.88 eV above the valence-band top and 0.46 eV below the conduction-band bottom.", "Counting from the valence-band top, the study from r²SCAN+rVV10's energies, in HSE06's gap of 1.2 eV, has (0/−1) not settled; (−1/−2) at 0.67 eV. That puts (−1/−2) 0.58 eV below HSE06's conduction-band bottom. That study's energy at a charge of −1 isn't plain r²SCAN's, whose self-interaction tends to spread a carrier. The trapped hole's energy is taken from its orbital, as calculated in the same structure without that carrier.", "At a charge of −2, its nearest P (at first 2.50 Å away) moves about 0.3 Å inwards, and its 3 nearest Se (at first 2.66 Å away) move about 0.3 Å inwards. At a charge of −1, with one unpaired electron and 72% of the atoms' spin on one P, its nearest P (at first 2.50 Å away) moves about 0.15 Å outwards, and its 3 nearest Se (at first 2.66 Å away) move about 0.3 Å inwards. At a charge of +2, one P atom nearby moves 2.7 Å, into the empty site, and then has 3 Se at 2.31 to 2.33 Å.", "With self-interaction taken out, the study in r²SCAN traps a hole 0.67 eV from the valence-band top, at a charge of −1. Methods can differ by half an eV or more on such a carrier, even on one structure.", "These further numbers aren't settled. By DD-RSH-CAM's own states, at +2, −1 and −2, (+2/−1) lies 0.17 eV above the valence-band top.", "At a charge of +2 it has in effect become P on Cd's site beside a vacancy of P. No barrier to that change was calculated, so a plain vacancy may persist, with other levels. Only the nearest neighbours are listed, so longer bonds may be left out.", "The remaining notes are on the crystal's structure and ground state.", "At its size, the gap in r²SCAN+rVV10 is typically 20 to 40% too narrow, by our tests, and can be under half the real one."], "on_the_method": {"known_error": "This sort of defect wasn't checked systematically, but donors' levels deeper than 0.1 eV were 0.4 eV from measured ones on average, and anion vacancies' 0.2 eV."}}, "run_times": {"this_property": ["Our DFT code, r²SCAN DFPT permittivity and Born charges with their ground state (10 atoms, 121 k-points, 484-point k-mesh for the density and further k-points of its own for the field's response): 80 s on 16 vCPUs (AMD EPYC).", "Our DFT code, RPA@r²SCAN dielectric matrix at one q-point with its ground state (10 atoms, 4 k-points, 1,085 empty bands, 150 eV screening cutoff): 25 s on 16 vCPUs (AMD EPYC).", "Our DFT code, DD-RSH-CAM single point (10 atoms, 100 k-points): 2.7 min on 16 vCPUs (AMD EPYC).", "Our DFT code, DD-RSH-CAM's screened stand-in single point with band energies (10 atoms, 100 k-points, bands at 1 k-point): 94 s on 16 vCPUs (AMD EPYC).", "Our DFT code, r²SCAN single point, 2 runs (10 atoms): 10 s (49 k-points) and 15 s (196 k-points) on 4 vCPUs.", "Our DFT code, r²SCAN single point with band energies, 2 runs (10 atoms, 121 k-points): 14 s (bands at 3 k-points) and 24 s (bands at 72 k-points) on 4 vCPUs (AMD EPYC).", "Our DFT code, HSE06 single point with band energies (10 atoms, 100 k-points, bands at 1 k-point): 2.1 min on 16 vCPUs (AMD EPYC).", "Our DFT code, r²SCAN single point with band energies (10 atoms, 100 k-points, bands at 4 k-points): 13 s on 4 vCPUs (AMD EPYC).", "Our DFT code, r²SCAN DFPT Γ-point phonons, permittivity and Born charges with their ground state (10 atoms, 121 k-points, 484-point k-mesh for the density and further k-points of its own for the field's response): 2.1 min on 16 vCPUs (AMD EPYC).", "pydefect, finite-size charge corrections, 27 runs: 2 to 6 s each on 4 vCPUs (AMD EPYC), summing to 72 s.", "Its runs, timed or not, include those on the perfect crystal, and the semilocal search for the defect's structures."]}}